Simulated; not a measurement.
{"material": "amorphous Al₄₅W₃₂Hf₂₃ oxide", "family": "optical oxide films and glasses", "design": {"base": "Al", "second": "Hf", "second_percent": 23, "third": "W", "third_percent": 32, "fourth": null, "fourth_percent": 0}, "nominal_atomic_percent": {"Al": 14.54, "Hf": 7.43, "O": 67.69, "W": 10.34}, "method": "One cell of this glass, which learned potentials quenched from the melt and DFT then relaxed. One cell's values scatter about the glass's. Springs kept the hot anions from pairing. So fast a quench leaves more disorder than a real glass has, and the composition may really crystallise or unmix. VASP then calculated the cells in r²SCAN+rVV10 at one k-point, without spin. A cell counts as relaxed if no force is over 0.15 eV/Å. A learned potential proposes how the ions follow a strain or a field, and directions in which it slides are pinned. That can leave one cell's modulus a fifth too high. The moduli are Voigt's averages, an upper bound. Neighbours are counted within 1.32 times the cation's usual distance to its three nearest anions, and their means are over the cations. The mean bond length averages each kind of bond's median. The formation energy is from the elements' crystals and molecules, whose runs had their own cutoff and k-meshes, with no correction. The electrons' responses are plain r²SCAN's. The spectrum is of independent electrons on a finer mesh, with the empty bands raised by HSE06's shift. Tauc's line is fitted where α is 30,000 to 200,000 per cm, and no gap is given where it ends well below the cells' lowest transitions. The index is at 633 nm, from ε∞ in a finite field, with that spectrum's dispersion.", "check_against_measurements": {"summary": "Against measurements on dense films and bulk glasses of oxides and oxynitrides, this method's mean error, and its root-mean-square error in a change, were: density 1% low and 5% (45 cases); Young's modulus 18% low and 21% (29 cases); index 1% high and 3% (34 cases); dielectric constant κ 3% low and 37% (76 cases); Tauc gap 13% low and 23% (31 cases, and 1 with no value). Over amorphous materials of all sorts, they were 1% high and 2% for 50 bond lengths, and 1% high and 13% for 53 coordination numbers. No formation energy or thermal conductivity was compared.", "properties": {"density": {"bar": "met", "least_change_taken_as_resolved": "12%"}, "Young's modulus": {"bar": "missed, with an error in a change of 21% (23% among films), against a bar of 11% and 64% for predicting no change", "least_change_taken_as_resolved": "26%"}, "refractive index": {"bar": "missed, with an error in a change of 4.1% among films, against a bar of 3.5% and 19% for predicting no change", "least_change_taken_as_resolved": "7%"}, "dielectric constant κ": {"bar": "missed, with an error in a change of 37% (45% among films), against a bar of 15% and 90% for predicting no change", "least_change_taken_as_resolved": "57%"}, "Tauc gap": {"bar": "missed, with an error in a change of 23%, against a bar of 9% and 39% for predicting no change", "least_change_taken_as_resolved": "26%"}, "mean bond length": {"bar": "missed, with an error in a change of 2.7% among films, against a bar of 2% and 22% for predicting no change", "least_change_taken_as_resolved": "4%"}, "mean coordination number": {"bar": "missed, with an error in a change of 13% (15% among films), against a bar of 10% and 69% for predicting no change", "least_change_taken_as_resolved": "17%"}}}, "atoms_in_the_cell": {"Al": 14, "Hf": 7, "O": 65, "W": 10}, "density_g_per_cm3": 5.611, "youngs_modulus_gpa": 75.68, "mean_coordination": 5.032, "mean_bond_length_angstrom": 1.892, "formation_energy_ev_per_atom": -2.898, "static_dielectric_constant": 8.816, "refractive_index": 1.828, "tauc_gap_ev": 4.228, "bulk_modulus_gpa": 55.569, "shear_modulus_gpa": 29.725, "electronic_dielectric_constant": 3.225, "hse06_gap_between_levels_at_gamma_ev": 3.893, "failures": [], "structure_from_the_learned_potential": {"cubic_cell_side_angstrom": 11.122, "positions_angstrom": {"Al": [[3.596, 5.076, 3.915], [8.073, 7.474, 0.213], [7.057, 7.112, 8.356], [0.592, 7.24, 8.401], [1.415, 6.704, 2.633], [5.049, 3.502, 10.359], [10.868, 6.081, 0.016], [9.426, 10.432, 0.184], [8.865, 8.731, 2.828], [6.811, 9.837, 10.023], [5.996, 8.974, 1.846], [9.396, 5.311, 7.083], [3.914, 10.561, 8.448], [1.287, 8.867, 0.046]], "Hf": [[4.737, 6.392, 1.461], [6.57, 0.056, 6.949], [4.202, 0.385, 0.455], [2.277, 2.033, 3.208], [0.887, 0.657, 0.97], [9.544, 2.011, 2.731], [2.69, 9.453, 2.789]], "O": [[7.136, 9.123, 3.147], [8.878, 8.664, 4.795], [5.803, 10.072, 0.436], [5.352, 6.623, 8.487], [3.019, 1.177, 4.914], [3.008, 5.929, 2.45], [8.905, 3.596, 7.1], [3.358, 3.649, 9.972], [4.406, 8.29, 2.221], [6.153, 3.884, 9.117], [6.955, 1.803, 7.714], [9.172, 6.251, 10.963], [3.457, 9.031, 9.455], [4.004, 0.655, 9.731], [10.152, 9.912, 3.225], [1.949, 7.923, 3.942], [0.453, 2.264, 2.276], [9.063, 6.956, 2.844], [3.516, 6.221, 5.26], [0.551, 4.645, 10.421], [5.43, 4.603, 0.602], [2.127, 10.694, 7.96], [5.845, 10.193, 8.598], [6.459, 6.898, 4.653], [4.651, 2.311, 3.008], [2.816, 1.649, 1.28], [9.578, 4.018, 3.066], [10.603, 6.049, 7.98], [10.594, 0.601, 8.347], [10.48, 1.356, 4.467], [0.092, 5.933, 1.742], [7.8, 5.627, 7.858], [0.697, 7.422, 10.284], [1.282, 3.299, 8.027], [8.396, 10.853, 6.123], [11.003, 8.924, 8.383], [3.899, 6.739, 10.787], [0.597, 5.886, 4.114], [8.81, 8.938, 1.018], [1.547, 11.09, 2.862], [1.31, 7.697, 6.618], [8.253, 10.727, 10.111], [7.311, 8.188, 6.997], [8.339, 0.603, 3.603], [1.031, 1.789, 10.39], [4.432, 0.033, 6.838], [2.342, 6.45, 8.515], [7.414, 2.851, 2.344], [9.364, 5.659, 5.306], [4.397, 10.805, 3.014], [5.849, 9.705, 5.385], [7.293, 8.083, 9.826], [1.557, 8.17, 1.611], [3.271, 9.565, 4.941], [6.165, 3.973, 6.177], [11.104, 10.404, 5.846], [2.561, 3.743, 4.015], [0.058, 10.126, 11.093], [6.536, 7.349, 1.158], [5.217, 4.877, 3.038], [9.839, 0.791, 1.139], [2.549, 10.216, 0.601], [5.914, 1.057, 5.126], [5.409, 2.2, 0.461], [3.884, 8.225, 7.104]], "W": [[7.101, 8.384, 5.19], [9.583, 10.895, 4.684], [5.741, 3.285, 2.066], [2.8, 7.831, 5.696], [3.795, 7.3, 9.056], [1.569, 3.359, 9.698], [0.38, 10.474, 7.632], [7.119, 3.635, 7.55], [4.43, 0.1, 4.878], [10.021, 5.645, 3.629]]}}, "structure_relaxed_by_dft": {"cubic_cell_side_angstrom": 11.007, "positions_angstrom": {"Al": [[3.648, 5.075, 4.019], [8.005, 7.322, 0.241], [6.929, 7.048, 8.233], [0.463, 7.165, 8.289], [1.427, 6.667, 2.628], [5.021, 3.492, 10.257], [10.778, 5.986, 10.998], [9.408, 10.281, 0.031], [8.854, 8.654, 2.742], [6.725, 9.644, 9.942], [5.945, 8.918, 1.896], [9.225, 5.213, 6.954], [3.771, 10.286, 8.318], [1.496, 8.763, 10.908]], "Hf": [[4.69, 6.34, 1.498], [6.518, 10.942, 6.98], [4.218, 0.422, 0.471], [2.244, 2.089, 3.175], [0.927, 0.651, 0.925], [9.463, 1.976, 2.618], [2.671, 9.41, 2.768]], "O": [[7.136, 9.054, 3.147], [8.92, 8.586, 4.731], [5.784, 9.968, 0.466], [5.194, 6.656, 8.318], [3.029, 1.228, 4.876], [3.017, 5.895, 2.553], [8.712, 3.509, 6.909], [3.36, 3.592, 9.792], [4.38, 8.219, 2.278], [6.137, 3.915, 9.053], [6.788, 1.726, 7.709], [9.076, 6.086, 10.845], [2.96, 8.825, 9.578], [3.946, 0.503, 9.626], [10.151, 9.813, 3.12], [1.855, 7.919, 3.957], [0.455, 2.296, 2.165], [8.94, 6.885, 2.74], [3.549, 6.322, 5.304], [0.578, 4.538, 10.324], [5.368, 4.567, 0.633], [2.007, 10.6, 7.912], [5.668, 9.88, 8.556], [6.481, 6.818, 4.68], [4.633, 2.279, 3.009], [2.818, 1.72, 1.254], [9.508, 3.969, 3.006], [10.432, 5.907, 7.885], [10.353, 0.662, 8.228], [10.402, 1.365, 4.365], [0.116, 5.903, 1.724], [7.625, 5.564, 7.671], [0.698, 7.297, 10.13], [1.257, 3.259, 7.833], [8.308, 10.717, 6.026], [10.689, 8.823, 8.293], [3.825, 6.577, 10.691], [0.614, 5.832, 4.092], [8.753, 8.838, 0.937], [1.562, 0.058, 2.877], [1.193, 7.674, 6.574], [8.175, 10.535, 9.868], [7.317, 8.219, 6.971], [8.262, 0.553, 3.495], [1.072, 1.701, 10.183], [4.403, 0.049, 6.797], [2.285, 6.231, 8.333], [7.396, 2.811, 2.326], [9.232, 5.62, 5.214], [4.443, 10.695, 2.985], [5.779, 9.573, 5.335], [7.188, 7.901, 9.758], [1.659, 8.075, 1.533], [3.221, 9.548, 4.928], [5.9, 3.874, 6.111], [0.023, 10.311, 5.771], [2.614, 3.745, 4.092], [0.174, 9.985, 10.88], [6.484, 7.282, 1.214], [5.239, 4.858, 3.076], [9.77, 0.738, 1.033], [2.593, 10.18, 0.71], [5.963, 1.061, 5.147], [5.415, 2.192, 0.448], [3.643, 8.429, 7.245]], "W": [[7.127, 8.335, 5.136], [9.515, 10.772, 4.59], [5.723, 3.271, 2.079], [2.707, 7.878, 5.688], [3.611, 7.178, 8.979], [1.575, 3.29, 9.508], [0.261, 10.378, 7.581], [6.948, 3.547, 7.431], [4.452, 0.169, 4.851], [9.931, 5.602, 3.553]]}}, "run_times": ["melt and quench on the learned potential PET-MAD-S 1.6 (with VASP's single points, to correct its pressure), 6 runs (96 to 99 atoms): 4,297 to 5,980 s each on 4 vCPUs (Intel Xeon).", "r²SCAN+rVV10 relaxation in VASP, 6 runs (96 to 99 atoms): 371 to 2,269 s each on 16 vCPUs (AMD EPYC, Intel Xeon).", "r²SCAN response to a field in VASP, 4 runs (96 to 99 atoms): 1,316 to 1,546 s each on 16 vCPUs (AMD EPYC, Intel Xeon).", "r²SCAN+rVV10 force constants in VASP, 4 runs (96 to 99 atoms): 432 to 569 s each on 16 vCPUs (AMD EPYC, Intel Xeon).", "r²SCAN+rVV10 elastic constants in VASP, 6 runs (96 to 99 atoms): 674 to 1,273 s each on 16 vCPUs (AMD EPYC, Intel Xeon).", "HSE06 levels in VASP, 4 runs (96 to 99 atoms): 84 to 241 s each on 16 vCPUs (AMD EPYC, Intel Xeon).", "r²SCAN optical spectrum in VASP, 4 runs (96 to 99 atoms): 439 to 709 s each on 16 vCPUs (AMD EPYC, Intel Xeon)."]}